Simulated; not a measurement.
{"formula": "C14H20CuN4O12Zn", "space_group": "P-1", "property": "surface energy and band edges", "of": {"face": "(-1 1 1)", "termination": "H, with H at 0.11 Å, O at 0.39 Å, H2O2 at 0.51 Å, H at 0.65 Å and C2H at 0.81 Å beneath it as cut"}, "method": {"name": "r²SCAN+rVV10 on a slab, with HSE06 for the band edges that are marked so", "program": "dft", "known_error": "Magnets with a gap are untested, and on ten faces of other crystals ionisation energies were on average 0.8 eV too low in r²SCAN and 0.4 eV off in HSE06, and up to 1.7 and 1.1 too low."}, "notes": ["The slab was started in the crystal's magnetic order, and no other was tried at the face.", "Layers, chains or molecules can stay where the learned potential left them, with forces under the limit, so the outer atoms' moves are unsure.", "The moments are sizes, for each element's outermost atoms, however deep those lie. Each is within a sphere whose radius is about 0.4 of its atom's shortest bond, so a change in that bond at the face changes the value by that alone.", "The cut breaks only hydrogen bonds, 6.7 H···O (1.70 to 2.27 Å) per nm², for the two new faces together.", "The slab's atoms weren't shaken in DFT, so any distortion that orders the orbitals at the face may have been missed. In our tests with a U on six faces whose ions have a choice of orbitals, shaking lowered two surface energies, by 12 and 23%.", "The slab is bare and stoichiometric. A learned potential (PET-OMat) chose its cut and starting positions, from which r²SCAN+rVV10 relaxed it, with its middle held. A reconstruction may have been missed.", "The remaining notes are on the crystal's structure and ground state.", "r²SCAN binds monovalent Cu in oxides too weakly against divalent Cu and the metal, by about 0.1 eV for each Cu atom in our test against measurement. So it makes Cu₂O unstable against CuO and Cu, though the real one is stable.", "Without a U, the gap in r²SCAN+rVV10 of a compound with moments on an open d shell can be several times too narrow.", "r²SCAN+rVV10 can choose the wrong magnetic order, or give one to a crystal that really has none."], "caution": "The crystal's structure or ground state is in some doubt; see the notes after the results.", "values": {"surface_energy_J_per_m2": 0.21, "ionisation_energy_eV": 4.71, "electron_affinity_eV": 3.42, "ionisation_energy_hse06_eV": 5.72, "electron_affinity_hse06_eV": 3.1, "gap_at_face_eV": 1.29, "tensile_surface_stress_averaged_over_directions_N_per_m": 0.3, "outer_atoms_move_out_from_slab_middle_A": {"H": -0.05}, "moment_within_spheres_of_topmost_atoms_μB": {"Cu": 0.63}, "their_moment_within_spheres_in_the_crystal_μB": {"Cu": 0.64}}, "structure": {"cell": {"a": 7.045, "b": 8.315, "c": 9.229, "alpha": 102.93, "beta": 105.85, "gamma": 108.4}, "sites": [["N", "2i", -0.005, 0.7505, 0.9555], ["N", "2i", 0.3148, 0.1204, 0.0401], ["H", "2i", -0.0056, 0.7068, 0.8427], ["H", "2i", 0.1284, 0.7522, 0.0353], ["H", "2i", 0.179, 0.3493, 0.9107], ["H", "2i", 0.2464, 0.5116, 0.099], ["H", "2i", 0.2698, 0.3685, 0.4343], ["H", "2i", 0.3233, 0.5516, 0.4033], ["H", "2i", 0.3333, 0.0908, 0.933], ["H", "2i", 0.4067, 0.0742, 0.1118], ["H", "2i", 0.4235, 0.3481, 0.2401], ["H", "2i", 0.5342, 0.3913, 0.0966], ["Cu", "1a", 0, 0, 0], ["Zn", "1g", 0, 0.5, 0.5], ["C", "2i", 0.1054, 0.8215, 0.4388], ["C", "2i", 0.1515, 0.986, 0.3973], ["C", "2i", 0.2054, 0.3695, 0.0368], ["C", "2i", 0.2575, 0.8635, 0.5987], ["C", "2i", 0.3434, 0.1263, 0.5329], ["C", "2i", 0.3866, 0.3172, 0.112], ["C", "2i", 0.4074, 0.0522, 0.6596], ["O", "2i", 0.0403, 0.3326, 0.6401], ["O", "2i", 0.0504, 0.0098, 0.2772], ["O", "2i", 0.2018, 0.4443, 0.392], ["O", "2i", 0.2505, 0.7497, 0.6682], ["O", "2i", 0.43, 0.2842, 0.5379], ["O", "2i", 0.4454, 0.8664, 0.2065]], "relaxed_in": "r²SCAN+rVV10", "starting_structure": "a measured one from the Crystallography Open Database", "slab": {"atoms": 156, "thickness_A": 15.5, "surface_cell": {"a": 9.04, "b": 9.96, "gamma": 92.4}}}, "ground_state": {"method": "r²SCAN+rVV10", "program": "dft", "energy_above_hull_meV_per_atom": 200, "magnetic_order": "ferromagnetic", "kind_of_order_is_decided_in_this_method": false}, "notes_on_the_results": {"notes": ["The remaining notes are on the crystal's structure and ground state.", "The magnetic order is undecided, since the lowest states are too close to rank with confidence. The spins lie 7.0 Å or more apart and hardly couple, so they would be paramagnetic at all but the lowest temperatures."]}, "run_times": {"this_property": ["The learned potential PET-OMat, first guess at the structure, which DFT may not use (52 atoms): 38 s on 4 vCPUs (AMD EPYC).", "The learned potential PET-OMat, screening and relaxations of candidate slabs, 6 runs: from 7 s (at most 96 atoms) to 26 min (at most 200 atoms, 13 faces) on 16 vCPUs (AMD EPYC), summing to 43 min.", "r²SCAN+rVV10 relaxation in a fixed cell, 6 runs (4 k-points, spin-polarised, cell with vacuum): from 98 s (104 atoms, 10 steps) to 5.5 min (156 atoms, 10 steps) on 16 vCPUs (Intel Xeon), summing to 21 min.", "r²SCAN+rVV10 single point, 12 runs (spin-polarised): from 26 s (52 atoms, 36 k-points) to 5.2 min (260 atoms, 6 k-points, cell with vacuum) on 16 vCPUs, summing to 18 min.", "r²SCAN+rVV10 single point with band energies, 4 runs (spin-polarised): from 17 s (52 atoms, 18 k-points, bands at 1 k-point) to 10 min (260 atoms, 6 k-points, bands at 17 k-points, cell with vacuum) on 16 vCPUs (Intel Xeon), summing to 20 min.", "HSE06 single point with band energies (52 atoms, 18 k-points, bands at 2 k-points, spin-polarised): 1.7 min on 16 vCPUs (Intel Xeon).", "HSE06 single point, 3 runs (spin-polarised, cell with vacuum): from 3.7 min (104 atoms, 4 k-points) to 6.2 min (156 atoms, 2 k-points) on 16 vCPUs (Intel Xeon), summing to 15 min.", "Together these used 32 vCPU-hours.", "These runs were for 3 cuts of its faces together."]}}